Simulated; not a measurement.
{"formula": "Ni2GeP", "space_group": "Pnma", "property": "optical response and colour of a metal", "method": {"name": "r²SCAN", "program": "dft", "known_error": "In our tests on 21 metals, its reflectance near 633 nm missed the measured one by 4 percentage points in the median, but by 19 to 28 in copper, TiN and AuAl₂, and in an earlier test by 38 in VN."}, "notes": ["The spectrum is that of independent particles, without local fields or spin–orbit coupling. The free electrons' damping isn't calculated, but taken as 0.1 eV. The transitions between bands are smeared by 0.1 eV, and their lifetimes, which would smooth peaks and dips, are left out.", "A reflectance is a flat surface's at normal incidence, and the colour is that of its mirror reflection in daylight. They and ε are means over polarisations. The film is free-standing and has that mean ε, and the sunlight is AM1.5G. The sphere is far smaller than the wavelength, and a value for a range is a mean over photon energy.", "The lowest plasmon is taken as the first energy at which ε₁ rises through zero with an ε₂ under 2, or under 5 if that zero is sharp. The strongest peak of energy loss can lie far higher. Over 8 eV ε₁ often grazes zero, so the plasmon can be many eV wide, and another zero could have counted. Its energy hasn't been tested against measurement."], "values": {"unscreened_plasma_energy_of_free_electrons_eV": 4.63, "least_unscreened_plasma_energy_over_polarisations_eV": 3.4, "polarisation_of_plasmon_and_onset": "along b", "lowest_plasmon_eV": 20.09, "interband_onset_eV": null, "reflectance_percent": {"450 nm": 49, "550 nm": 56, "633 nm": 61, "650 nm": 62}, "permittivity_at_633_nm": {"ε1": -6.4, "ε2": 20}, "interband_ε2": {"0.5 eV": 70, "0.75 eV": 38, "1 eV": 28, "1.25 eV": 31, "1.5 eV": 34, "2 eV": 18, "3 eV": 13, "5 eV": 11}, "plasmonic_quality_−ε1/ε2_at_633_nm": 0.33, "colour_CIELAB": {"L*": 80, "a*": 1, "b*": 7, "C*": 7}, "sunlight_absorbed_by_an_opaque_piece_percent": 39, "daylight_through_a_10_nm_film_percent": 26, "width_of_hyperbolic_range_eV": 0.0, "absorption_of_a_small_sphere_in_water_um2_per_um3": {"400 to 700 nm": 16, "700 to 1350 nm": 4.1}, "mean_interband_ε2_from_800_to_2500_nm": 37}, "structure": {"cell": {"a": 12.365, "b": 3.419, "c": 4.918}, "sites": [["Ni", "4c", 0.0891, 0.25, 0.0092], ["Ni", "4c", 0.1251, 0.25, 0.5075], ["Ge", "4c", 0.2926, 0.25, 0.2857], ["P", "4c", 0.4575, 0.25, 0.79]], "relaxed_in": "r²SCAN", "starting_structure": "a guess, made by putting other elements into another crystal's structure, and relaxing or resizing it with learned potentials"}, "ground_state": {"method": "r²SCAN", "program": "dft", "energy_above_hull_meV_per_atom": 12, "magnetic_order": "none"}, "notes_on_the_results": {"notes": ["The free electrons' plasma energy is 4.63 eV (4.0 along a, 6.1 along b and 3.4 along c). The plasmon is given for light polarised along b, where the crystal conducts best. That polarisation's ε₁ first rises through zero at 3.40 eV, but with an ε₂ of 11 that is too damped to count as a plasmon. The lowest zero that is sharp, or has little loss, is the plasmon at 20.09 eV.", "Up to 8 eV, the mean ε₂ of the transitions between bands has a local peak of 14 at 4.2 eV. For light polarised along b, the ε₂ of the transitions between bands is already over 1 at 0.3 eV, the lowest energy that is looked at, so no onset is given. A clear window, in which it stays under 1 just above the plasmon, is looked for only where the plasmon lies under 5 eV.", "At 633 nm, by axis, ε is −13 + 20i along a, −11 + 19i along b and 4.7 + 20i along c. Depending on the polarisation, it reflects 68% along a, 66% along b and 50% along c, a contrast of 18 points.", "The absorption of a small sphere of it in water has no strong, clear peak between 0.5 and 5 eV, but rises to 48 μm² per μm³ by 5 eV. The sphere's plasmon needs ε₁ near −3.5 and a small ε₂.", "From 0.88 eV to 3.39 eV, ε₁ is negative for one polarisation and positive for another, and that is the widest of several such stretches. But to count as hyperbolic it has to be larger in size than ε₂ in both, and no such range is 0.05 eV wide. Within that stretch it comes nearest at 1.11 eV, where ε is −3.7 + 44i along a, −16 + 29i along b and 11 + 19i along c."]}, "run_times": {"this_property": ["r²SCAN single point with independent-particle optics (16 atoms, 300 k-points, 150-point k-mesh for the optics, 218 bands, k·p interpolation between the k-points): 6.2 min on 4 vCPUs (Intel Xeon)."]}}